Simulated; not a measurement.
{"subject": "Diffusion of one Ni adatom on TiN(111), with a full layer of F in the places of the next N", "series": ["Adatoms on TiN(111), with a full layer of F in the places of the next N, in which the adatom changes"], "substrate": "The cell has Ti₄₈F₁₂N₃₆O₁₂ and one adatom, in 10.35 × 10.35 Å at 120°, and is 24.9 Å high. The slab was cut from the bulk crystal, with 7 atomic layers, of which 4 are Ti. The lowest 3 are held at the bulk's places. A held layer of O covers its back. Its lattice constants are r²SCAN+rVV10's. The full, ordered layer is an idealised ending. The clean slab was relaxed in each semilocal method, also from one random shake, which found nothing lower by over 0.02 eV.", "method": {"r²SCAN+rVV10": "Plane-wave PAW in the DFT code, with a cutoff of 570 eV (the middle of a smooth one), 3 × 3 k-points centred on Γ, Gaussian smearing of 0.15 eV extrapolated to zero, and a dipole correction. Spin is collinear, with a free moment. Each site and saddle is converged to 0.03 eV/Å on DFT's own forces, and each saddle's DFT curvature along its path is negative or nearly zero, unless a doubt says otherwise. Forces had an SCF tolerance of 1e-6 eV an atom, which is looser than the default. Each energy had the default, and the program's search for lower electronic states.", "rev-vdW-DF2": "Converged in the same way in the same cell, with a cutoff of 510 eV. Its points began at r²SCAN+rVV10's, and it had no search of its own for other sites or paths.", "RPBE": "Converged in the same way in the same cell, with a cutoff of 510 eV. Its points began at r²SCAN+rVV10's, and it had no search of its own for other sites or paths.", "search": "The learned potential PET-MAD-S v1.6.0 and then PET-OMAD-S v1.0.0, corrected to this case's 14 r²SCAN+rVV10 points, proposed the structures. From 6 unlike places it found 3 sites and traced 8 paths between sites. Exchange with the surface's atoms isn't covered. Every energy here is DFT's, but which sites a saddle joins, and the stability of each point in other directions, rest on that corrected potential. Two uncorrected potentials also relaxed starts on and between the surface's caps, and gave no new low site.", "left_out": "The energies have no zero-point or thermal part, and no spin–orbit coupling. The cell is neutral, and the surface has no defects but those named."}, "known_errors": ["Against 87 measured barriers on flat faces, mostly of metals, r²SCAN+rVV10's median error is 26% (0.08 eV), more often too high than too low, which misses our mark of 20%. Between cases that share an adatom or a substrate and differ by over 0.1 eV, it has the right order in 169 of 186 pairs, with a mean error of 47% of the mean difference. The measurements have errors too, and those of different laboratories sometimes differ severalfold. Only 9 of them aren't on metals (Ge(001), Si(001), TiO2(110), graphene), and there the median error is 31% (0.09 eV), or 26% in PBEsol.", "Against 26 measured adsorption energies of metal atoms, nearly all on metals, r²SCAN+rVV10's median error is 26% (0.53 eV; always guessing the measured median gives 15%), and it binds too strongly in 21. That misses our mark of 10%.", "A harder search from other starts, begun on another potential, was made for 19 random cases of this sort (4 slower ones, on the less symmetric faces above all, had not ended, and may do worse). It changed 1 of 18 barriers by over 0.03 eV (+0.12 eV), and 3 more had a value in only one of the searches. Rearranged structures are only met by chance, and it met one over 0.1 eV below the usual search's lowest in 4 of those cases. In one its lowest site was 0.1 eV (3%) lower.", "Thicker or wider slabs of this sort weren't tried with an adatom."], "meanings": "An adsorption energy is from the clean slab and the free atom, and is negative where the atom binds. A barrier for hopping is the highest saddle on the lowest route that was found from the adatom's lowest site to a copy of it, less that site's energy. A structure counts as rearranged, and not as a site, if an atom of the slab has left its place, or if the adatom lies over 2 Å below where it would touch the slab from above (by covalent radii). The capping F isn't counted in that height, so a site may lie between the caps or under them. At a site no such F has come off the slab.", "doubts": ["Some of these results are doubtful; see the notes after them."], "energies_eV": {"adsorption energy": {"r²SCAN+rVV10": -1.222, "rev-vdW-DF2": -1.486, "RPBE": -0.817}, "adsorption energy in the rearranged structure": {"r²SCAN+rVV10": -1.619}}, "not_found": ["r²SCAN+rVV10 has no barrier for hopping in the easiest direction, as the paths that were tried lead down into a rearranged structure."], "agreement_between_methods": ["The adsorption energy spans 0.669 eV among these 3 methods, or 57% of their mean size.", "They agree on the sign of each energy that more than one of them gives."], "sites_and_saddles_in_r²SCAN+rVV10": {"lowest site": {"nearest_neighbours_A": "2 F at 1.87, 1 Ti at 2.27, 1 F at 2.61, 2 Ti at 2.72", "height_over_the_clean_slab's_outermost_atom_A": 0.66, "most_displaced_atom_of_the_slab": "F, by 0.65 Å", "adatom's_Bader_charge_e": 0.32, "adatom's_Hirshfeld_moment_muB": 0.0, "cell's_moment_muB": 0.36, "change_in_the_work_function_eV": -0.22, "atoms_around_the_adatom_A": "Ni 0.00 0.00 0.00; F 1.62 -0.93 -0.17; F -1.61 0.94 -0.17; Ti -0.55 -0.95 -1.99; F 1.27 2.20 -0.62; Ti 1.96 0.50 -1.82; Ti -0.55 1.95 -1.82; F -1.43 -2.47 -0.72; N 0.33 0.57 -3.05; Ti 2.04 -2.33 -1.84; Ti -3.04 0.61 -1.84; N 0.33 -2.43 -3.00; N -2.27 -0.93 -3.00; F 3.80 0.59 -0.70; F -1.39 3.59 -0.70; F 1.19 -3.89 -0.65; F -3.96 -0.91 -0.65"}, "other site 1": {"energy_over_the_lowest_site_eV": 0.031, "nearest_neighbours_A": "1 F at 1.79, 1 F at 1.96, 1 Ti at 2.29, 1 Ti at 2.61", "height_over_the_clean_slab's_outermost_atom_A": 0.71, "most_displaced_atom_of_the_slab": "F, by 1.21 Å, with its neighbours 1 Ni at 1.79, 1 Ti at 2.10 Å", "adatom's_Bader_charge_e": 0.32, "adatom's_Hirshfeld_moment_muB": 0.0, "change_in_the_work_function_eV": -0.19, "atoms_around_the_adatom_A": "Ni 0.00 0.00 0.00; F -1.67 -0.62 0.14; F 1.65 0.94 -0.50; Ti -0.02 1.11 -2.00; Ti -0.02 -1.80 -1.90; F 1.82 -1.92 -0.75; F -0.84 2.67 -0.72; Ti -2.46 -0.42 -1.80; N 0.89 -0.37 -3.05; Ti 2.65 -0.33 -1.95; F -0.82 -3.37 -0.69; N -1.73 1.12 -3.02; F -3.47 1.17 -0.76; N -1.70 -1.85 -3.06; N 0.89 2.63 -3.04; F -3.56 -1.95 -0.72; Ti 2.63 2.58 -1.96; Ti -2.57 2.67 -1.96"}, "rearranged structure": {"energy_over_the_lowest_site_eV": -0.397, "nearest_neighbours_A": "1 F at 1.84, 2 Ti at 2.33, 1 Ti at 2.37", "height_over_the_clean_slab's_outermost_atom_A": 0.51, "most_displaced_atom_of_the_slab": "F, by 1.96 Å, with its neighbours 1 Ni at 1.84, 1 Ti at 2.15 Å", "adatom's_Bader_charge_e": -0.31, "adatom's_Hirshfeld_moment_muB": 0.0, "change_in_the_work_function_eV": 0.28, "atoms_around_the_adatom_A": "Ni 0.00 0.00 0.00; F 0.86 -1.49 0.65; Ti 0.88 1.34 -1.69; Ti -1.60 -0.09 -1.69; Ti 0.92 -1.59 -1.50; F 0.09 3.00 -0.53; F -2.64 1.42 -0.53; F -2.57 -1.62 -0.52; F 2.69 1.42 -0.52; N -0.79 1.38 -2.86; N 1.78 -0.14 -2.78; N -0.77 -1.61 -2.78; F 2.91 -1.64 -0.56; F -0.04 -3.34 -0.56; Ti -1.66 2.88 -1.75; Ti 3.54 -0.09 -1.77; Ti -1.69 -3.11 -1.77; Ti 0.08 -0.14 -4.04"}}, "clean_surface": {"work_function_eV": {"r²SCAN+rVV10": 4.28, "rev-vdW-DF2": 4.67, "RPBE": 4.54}, "top_layer's_d_band_centre_from_the_Fermi_level_eV": {"r²SCAN+rVV10": {"Ti": 0.63}}}, "free_atom": {"moment_muB": {"r²SCAN+rVV10": 2.0, "rev-vdW-DF2": 2.0, "RPBE": 2.0}}, "notes_on_the_results": {"doubts": ["The search met a structure in which the atom has gone beneath the surface, or displaced or reacted with its atoms, and which is 0.40 eV lower in r²SCAN+rVV10. So any barriers are those of a metastable adatom, and the barrier to that structure, which wasn't calculated, may be lower.", "For the free atom, the program warned in rev-vdW-DF2 that it couldn't confirm the electronic state as the lowest."]}, "run_times": ["r²SCAN+rVV10 relaxation of a clean slab (108 atoms): 615 s on 16 vCPUs (AMD EPYC).", "search for sites and paths on the learned potential PET-MAD-S v1.6.0 (109 atoms): 376 s on 8 vCPUs (Intel Xeon).", "r²SCAN+rVV10 single points that steer the search in the DFT code, 2 runs (109 atoms): 25 to 28 s each on one H100.", "search for sites and paths on the learned potential PET-OMAD-S v1.0.0, corrected to the DFT points so far, 4 runs (109 atoms): 246 to 499 s each on 8 vCPUs (AMD EPYC, Intel Xeon).", "r²SCAN+rVV10 points that settle a minimum, and its search for lower states, in the DFT code, 3 runs (109 atoms): 81 to 103 s each on one H100.", "search for sites between the caps, on the learned potential PET-MAD-S v1.6.0 (109 atoms): 35 s on 16 vCPUs (Intel Xeon).", "search for sites between the caps, on the learned potential PET-OMAD-S v1.0.0 (109 atoms): 64 s on 16 vCPUs (AMD EPYC).", "r²SCAN+rVV10 single point of a clean slab, with the search for lower states, in the DFT code (108 atoms): 613 s on 16 vCPUs (AMD EPYC).", "r²SCAN+rVV10 states of a free atom in the DFT code (1 atoms): 123 s on 8 vCPUs (AMD EPYC).", "rev-vdW-DF2 relaxation of a clean slab, 2 runs (108 atoms): 41 to 285 s each on 16 vCPUs (AMD EPYC).", "rev-vdW-DF2 single point of a clean slab, with the search for lower states, in the DFT code (108 atoms): 246 s on 16 vCPUs (AMD EPYC).", "rev-vdW-DF2 states of a free atom in the DFT code (1 atoms): 324 s on 8 vCPUs (AMD EPYC).", "rev-vdW-DF2 points that settle a minimum, and its search for lower states, in the DFT code (109 atoms): 52 s on one H100.", "RPBE relaxation of a clean slab, 2 runs (108 atoms): 29 to 284 s each on 16 vCPUs (AMD EPYC).", "RPBE single point of a clean slab, with the search for lower states, in the DFT code (108 atoms): 239 s on 16 vCPUs (AMD EPYC).", "RPBE states of a free atom in the DFT code (1 atoms): 23 s on 8 vCPUs (AMD EPYC).", "RPBE points that settle a minimum, and its search for lower states, in the DFT code (109 atoms): 75 s on one H100."]}